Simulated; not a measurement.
{"formula": "Sr3Ni6Sb4P2", "space_group": "Immm", "property": "plasma frequency and Fermi velocity", "method": {"name": "r²SCAN", "program": "The DFT code and BoltzTraP2 26.3.1", "known_error": "In our tests on 28 metals, its plasma frequencies missed the measured ones by 13% in the median and were mostly too high, most of all in the magnets Fe and FeSn, at 1.7 and 2.6 times the measured."}, "notes": ["BoltzTraP2 interpolated the bands from 901 irreducible k-points. The sums over the Fermi surface are at 300 K, without spin–orbit coupling. The plasma frequency is Drude's, unscreened. All electrons are taken to have one mean free path λ, which isn't calculated. Correlations that make electrons heavier are left out."], "structure": {"cell": {"a": 4.192, "b": 10.709, "c": 12.883}, "sites": [["Sr", "2a", 0, 0, 0], ["Sr", "4i", 0, 0, 0.3338], ["Ni", "4h", 0, 0.2127, 0.5], ["Ni", "8l", 0, 0.2706, 0.1338], ["Sb", "8l", 0, 0.3464, 0.3273], ["P", "4g", 0, 0.3895, 0]], "relaxed_in": "r²SCAN", "starting_structure": "a calculated one, made by putting other elements into a structure from the Materials Project or the Crystallography Open Database and relaxing it with the learned potential PET-OMat"}, "values": {"plasma_frequency_eV": 3.14, "rms_fermi_velocity_1e5_m_per_s": 3.26, "resistivity_times_mean_free_path_1e-16_ohm_m2": 18.4, "lowest_plasma_frequency_eV": 1.85, "highest_plasma_frequency_eV": 3.63, "resistivity_times_mean_free_path_along_best_axis_1e-16_ohm_m2": 14.2, "resistivity_times_mean_free_path_along_worst_axis_1e-16_ohm_m2": 43.6}, "ground_state": {"method": "r²SCAN", "program": "dft", "energy_above_hull_meV_per_atom": 63, "magnetic_order": "none"}, "notes_on_the_results": {"notes": ["The plasma frequency is 3.63 eV along a, 3.59 along b and 1.85 along c, with a root mean square of 3.14. On their own k-mesh, these sums have 0.68 states per eV and atom at the Fermi level.", "The resistivity times λ is 14.2 × 10⁻¹⁶ Ω m² along a, 14.4 along b and 43.6 along c, with a harmonic mean of 18.4."]}, "run_times": {"this_property": ["r²SCAN single point with band energies, 7 runs (15 atoms, 160 k-points): from 16 s (bands at 54 k-points) to 59 s (bands at 320 k-points) on 16 vCPUs, summing to 4.2 min.", "BoltzTraP2, band interpolation and Boltzmann transport, 4 runs (15 atoms, 8 bands): from 3 s (54 irreducible k-points) to 7 s (901 irreducible k-points) on 4 vCPUs (Intel Xeon), summing to 17 s.", "Together these used 69 vCPU-minutes."]}}